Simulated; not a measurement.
{"material": "amorphous Fe₇₇Si₁₂Zr₁₁", "nominal_atomic_percent": {"Fe": 77.0, "Si": 12.0, "Zr": 11.0}, "how_its_cells_were_made": "The learned potential PET-OMat-S 1.0 cooled 4 melts of about 100 atoms (starting temperature 1700 to 2000 K) at 18 to 65 K/ps, with its pressure corrected to DFT's, to 45% of their starting temperature, and then to 300 K in a few ps. VASP, in r²SCAN at one k-point, with collinear spin from a ferromagnetic start, then relaxed each glass's atoms and volume at 0 K. So fast a quench leaves more disorder than a real glass has, and the composition may really crystallise or unmix.", "cell": "Number 3 of 4. One cell's values scatter about the glass's.", "atoms_in_the_cell": {"Fe": 77, "Si": 12, "Zr": 11}, "structure": {"method": "A learned potential's quench, relaxed in r²SCAN by VASP.", "cubic_cell_side_angstrom": 10.962, "positions_angstrom": {"Fe": [[7.45, 2.49, 7.63], [10.02, 5.05, 5.18], [3.76, 1.06, 2.27], [3.35, 3.69, 2.17], [9.37, 8.97, 6.74], [1.56, 8.14, 3.62], [9.13, 10.33, 1.76], [10.61, 0.11, 7.17], [5.39, 7.89, 1.86], [2.57, 1.23, 9.12], [8.14, 1.65, 1.7], [5.13, 9.3, 3.8], [9.71, 2.27, 8.73], [4.3, 9.98, 6.17], [4.22, 0.4, 10.75], [1.46, 2.08, 2.47], [1.05, 1.12, 5.0], [6.75, 6.68, 9.13], [9.1, 7.01, 9.22], [1.59, 5.99, 8.53], [5.04, 5.42, 5.46], [8.21, 4.5, 9.68], [7.37, 4.26, 5.43], [7.56, 8.49, 2.31], [10.62, 4.69, 9.28], [6.41, 10.91, 9.42], [6.38, 7.21, 4.1], [9.67, 5.55, 0.55], [2.04, 10.59, 7.14], [10.58, 1.06, 0.95], [9.37, 7.99, 0.6], [6.84, 9.67, 5.83], [6.01, 4.58, 10.37], [10.58, 7.47, 5.14], [0.52, 0.19, 9.38], [1.69, 6.17, 5.93], [3.46, 1.45, 6.52], [0.54, 9.73, 5.24], [2.85, 10.61, 4.32], [8.24, 0.25, 7.35], [7.45, 10.63, 3.61], [5.41, 2.94, 5.98], [10.43, 3.65, 2.61], [0.81, 5.76, 3.43], [5.45, 2.58, 0.72], [9.97, 1.38, 3.34], [5.15, 0.68, 4.6], [5.61, 8.79, 8.05], [5.98, 2.36, 3.11], [10.24, 8.69, 2.96], [0.46, 9.4, 0.35], [0.74, 2.41, 10.22], [3.5, 2.55, 4.29], [0.52, 4.26, 6.98], [5.89, 0.66, 7.03], [2.48, 9.75, 9.83], [3.68, 4.74, 10.78], [4.72, 8.95, 10.26], [0.79, 10.63, 2.73], [7.38, 1.51, 5.13], [1.16, 3.55, 4.58], [2.26, 3.74, 8.92], [2.97, 3.95, 6.44], [8.92, 4.55, 7.41], [7.09, 8.59, 10.71], [9.62, 3.14, 0.21], [0.76, 7.31, 1.59], [2.59, 7.33, 10.45], [9.41, 10.7, 4.96], [3.03, 2.53, 0.18], [3.8, 7.31, 4.03], [1.11, 2.05, 7.43], [3.26, 8.4, 7.98], [3.08, 6.37, 1.9], [7.48, 2.1, 10.22], [7.66, 3.99, 1.28], [7.39, 6.36, 0.62]], "Si": [[4.19, 10.7, 8.42], [5.01, 7.74, 6.06], [0.25, 6.97, 10.33], [7.8, 8.89, 8.4], [4.97, 6.68, 10.94], [2.45, 8.51, 5.78], [10.38, 6.36, 7.21], [8.45, 8.48, 4.52], [3.09, 5.03, 4.12], [8.25, 3.28, 3.53], [6.5, 4.62, 7.7], [1.89, 0.49, 0.52]], "Zr": [[7.63, 6.83, 6.51], [1.22, 4.65, 0.67], [0.58, 8.6, 8.16], [4.84, 2.6, 8.86], [8.83, 6.11, 3.08], [9.71, 2.43, 5.88], [3.13, 9.2, 1.65], [9.07, 10.61, 10.04], [4.25, 5.96, 8.22], [6.14, 10.72, 1.35], [5.54, 5.09, 2.55]]}}, "density": {"method": "The volume that VASP's r²SCAN gave after the learned potential's quench.", "known_error": "Against 31 measured amorphous metals it was 3% high on average, and its root-mean-square error in a change was 9%.", "g_per_cm3": 7.11}}